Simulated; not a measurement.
{"series": "Ions by the loss of H from CoHX, in the gas", "what_changes": "the ligand X", "about": "These values are gathered from the members' own records, and the series may have further members that aren't given here. A pair of members is compared in the methods that have both. The methods disagree on it if two put it in opposite orders, each by more than any stated margin, and it's otherwise too close to tell if one is within that margin. Signs are counted likewise. A percentage is null where the mean size is within the margin. Agreement between methods doesn't show that they're right.", "quantities": [{"quantity": "the threshold at 0 K of dissociative attachment, with the electron on what is lost, in eV", "methods_and_checks": ["A threshold is the least energy that an electron has to bring for the parts at rest, with no barrier or resonance calculated, and a negative one means that the step gives out energy. Single points in PySCF, in a triple-zeta basis with diffuse functions (quadruple zeta for CCSD(T)), on ωB97X-D3(BJ) structures, with a shared spin–orbit shift and, unless the value is vertical, zero-point energy. A member may never have been made. Each ion has the lowest form that any start reached. Other isomers weren't searched for, and may lie lower. Thresholds of attachment aren't checked against measurements."], "members": [{"member": "e⁻ + Co(MeCp)H → Co(MeCp) + H⁻ (X = MeCp, methylcyclopentadienyl)", "ωB97M-V": 2.26, "PBE0-D3(BJ)": 2.42, "r²SCAN-D4": 2.4, "B2GP-PLYP-D3(BJ)": 2.16, "CCSD(T)": 2.27}, {"member": "e⁻ + Co(EtCp)H → Co(EtCp) + H⁻ (X = EtCp, ethylcyclopentadienyl)", "ωB97M-V": 2.26, "PBE0-D3(BJ)": 2.42, "r²SCAN-D4": 2.39, "B2GP-PLYP-D3(BJ)": 2.15, "CCSD(T)": 2.26}, {"member": "e⁻ + CoH2 → CoH + H⁻ (X = H)", "note": "In the reference determinant of CCSD(T), CoH is a mixture of spins (⟨S²⟩ is 2.36, against 2.00 for a pure triplet), which makes CCSD(T) and B2GP-PLYP-D3(BJ) less sure. In B2GP-PLYP-D3(BJ), CoH slid away from the electronic state that it started in.", "ωB97M-V": 1.59, "PBE0-D3(BJ)": 1.78, "r²SCAN-D4": 1.58, "B2GP-PLYP-D3(BJ)": 2.34, "CCSD(T)": 1.81}, {"member": "e⁻ + CoHF → CoF + H⁻ (X = F)", "note": "The methods disagree on the spin of CoF: the quintet is lower in B2GP-PLYP-D3(BJ), by up to 0.10 eV. The relaxed CoF is taken as the triplet in every method. In ωB97M-V, CoF is a mixture of spins (⟨S²⟩ is 2.34, against 2.00 for a pure triplet), and no energy is corrected for that.", "ωB97M-V": 2.11, "PBE0-D3(BJ)": 2.31, "r²SCAN-D4": 2.17, "B2GP-PLYP-D3(BJ)": 2.57, "CCSD(T)": 2.34}, {"member": "e⁻ + CoHCl → CoCl + H⁻ (X = Cl)", "note": "In the reference determinant of CCSD(T), CoCl is a mixture of spins (⟨S²⟩ is 2.62, against 2.00 for a pure triplet), which makes CCSD(T) and B2GP-PLYP-D3(BJ) less sure. In B2GP-PLYP-D3(BJ), CoCl slid away from the electronic state that it started in.", "ωB97M-V": 1.84, "PBE0-D3(BJ)": 2.07, "r²SCAN-D4": 1.94, "B2GP-PLYP-D3(BJ)": 2.55, "CCSD(T)": 2.14}, {"member": "e⁻ + CoH(iPr-amd) → Co(iPr-amd) + H⁻ (X = iPr-amd, N,N'-diisopropylacetamidinato)", "note": "In the reference determinant of B2GP-PLYP-D3(BJ), Co(iPr-amd) is a mixture of spins (⟨S²⟩ is 2.98, against 2.00 for a pure triplet), which makes B2GP-PLYP-D3(BJ) less sure. In B2GP-PLYP-D3(BJ), Co(iPr-amd) slid away from the electronic state that it started in.", "ωB97M-V": 2.33, "PBE0-D3(BJ)": 2.48, "r²SCAN-D4": 2.35, "B2GP-PLYP-D3(BJ)": 2.91}], "agreement": {"margin": 0.05, "all methods": {"on_each_member's_sign": {"agree": 6, "disagree": 0}, "on_each_pair's_order": {"agree": 5, "disagree": 6, "too_close_to_tell": 4}}, "PBE0-D3(BJ) against ωB97M-V": {"on_each_member's_sign": {"agree": 6, "disagree": 0}, "on_each_pair's_order": {"agree": 14, "disagree": 0, "too_close_to_tell": 1}, "mean_difference": 0.182, "mean_absolute_difference_as_percent_of_the_mean_size": 8.8, "mean_absolute_difference_in_changes_between_members_as_percent_of_their_mean_size": 10.8}, "r²SCAN-D4 against ωB97M-V": {"on_each_member's_sign": {"agree": 6, "disagree": 0}, "on_each_pair's_order": {"agree": 12, "disagree": 0, "too_close_to_tell": 3}, "mean_difference": 0.0733, "mean_absolute_difference_as_percent_of_the_mean_size": 3.7, "mean_absolute_difference_in_changes_between_members_as_percent_of_their_mean_size": 21.9}, "B2GP-PLYP-D3(BJ) against ωB97M-V": {"on_each_member's_sign": {"agree": 6, "disagree": 0}, "on_each_pair's_order": {"agree": 7, "disagree": 6, "too_close_to_tell": 2}, "mean_difference": 0.382, "mean_absolute_difference_as_percent_of_the_mean_size": 21.9, "mean_absolute_difference_in_changes_between_members_as_percent_of_their_mean_size": 134.1}, "CCSD(T) against ωB97M-V": {"on_each_member's_sign": {"agree": 5, "disagree": 0}, "on_each_pair's_order": {"agree": 7, "disagree": 2, "too_close_to_tell": 1}, "mean_difference": 0.152, "mean_absolute_difference_as_percent_of_the_mean_size": 7.6, "mean_absolute_difference_in_changes_between_members_as_percent_of_their_mean_size": 46.6}}}, {"quantity": "the threshold at 0 K of dissociative ionisation, in eV", "methods_and_checks": ["A threshold is the least energy that an electron has to bring for the parts at rest, with no barrier or resonance calculated, and a negative one means that the step gives out energy. Single points in PySCF, in a triple-zeta basis with diffuse functions (quadruple zeta for CCSD(T)), on ωB97X-D3(BJ) structures, with a shared spin–orbit shift and, unless the value is vertical, zero-point energy. A member may never have been made. Each ion has the lowest form that any start reached. Other isomers weren't searched for, and may lie lower. The check that follows covers only the members that are marked as within it. On 16 measured thresholds of dissociative ionisation (of halomethanes, three hydrides and three carbonyls), ωB97M-V is off by a mean of 0.25 eV (2.1%), which passes the limit of 3% that was set beforehand, as do its trends."], "members": [{"member": "e⁻ + Co(MeCp)H → Co(MeCp)⁺ + H + 2 e⁻ (X = MeCp, methylcyclopentadienyl)", "ωB97M-V": 9.57, "PBE0-D3(BJ)": 9.44, "r²SCAN-D4": 9.58, "B2GP-PLYP-D3(BJ)": 9.54, "CCSD(T)": 9.63}, {"member": "e⁻ + Co(EtCp)H → Co(EtCp)⁺ + H + 2 e⁻ (X = EtCp, ethylcyclopentadienyl)", "ωB97M-V": 9.53, "PBE0-D3(BJ)": 9.4, "r²SCAN-D4": 9.51, "B2GP-PLYP-D3(BJ)": 9.51, "CCSD(T)": 9.58}, {"member": "e⁻ + CoH2 → CoH⁺ + H + 2 e⁻ (X = H)", "ωB97M-V": 10.42, "PBE0-D3(BJ)": 10.31, "r²SCAN-D4": 10.45, "B2GP-PLYP-D3(BJ)": 10.35, "CCSD(T)": 10.43}, {"member": "e⁻ + CoHF → CoF⁺ + H + 2 e⁻ (X = F)", "ωB97M-V": 11.59, "PBE0-D3(BJ)": 11.52, "r²SCAN-D4": 11.65, "B2GP-PLYP-D3(BJ)": 11.55, "CCSD(T)": 11.63}, {"member": "e⁻ + CoHCl → CoCl⁺ + H + 2 e⁻ (X = Cl)", "ωB97M-V": 11.35, "PBE0-D3(BJ)": 11.24, "r²SCAN-D4": 11.32, "B2GP-PLYP-D3(BJ)": 11.32, "CCSD(T)": 11.41}, {"member": "e⁻ + CoH(iPr-amd) → Co(iPr-amd)⁺ + H + 2 e⁻ (X = iPr-amd, N,N'-diisopropylacetamidinato)", "ωB97M-V": 8.95, "PBE0-D3(BJ)": 8.77, "r²SCAN-D4": 8.76, "B2GP-PLYP-D3(BJ)": 8.87}], "agreement": {"margin": 0.05, "all methods": {"on_each_member's_sign": {"agree": 6, "disagree": 0}, "on_each_pair's_order": {"agree": 14, "disagree": 0, "too_close_to_tell": 1}}, "PBE0-D3(BJ) against ωB97M-V": {"on_each_member's_sign": {"agree": 6, "disagree": 0}, "on_each_pair's_order": {"agree": 14, "disagree": 0, "too_close_to_tell": 1}, "mean_difference": -0.122, "mean_absolute_difference_as_percent_of_the_mean_size": 1.2, "mean_absolute_difference_in_changes_between_members_as_percent_of_their_mean_size": 3.2}, "r²SCAN-D4 against ωB97M-V": {"on_each_member's_sign": {"agree": 6, "disagree": 0}, "on_each_pair's_order": {"agree": 14, "disagree": 0, "too_close_to_tell": 1}, "mean_difference": -0.0233, "mean_absolute_difference_as_percent_of_the_mean_size": 0.6, "mean_absolute_difference_in_changes_between_members_as_percent_of_their_mean_size": 7.5}, "B2GP-PLYP-D3(BJ) against ωB97M-V": {"on_each_member's_sign": {"agree": 6, "disagree": 0}, "on_each_pair's_order": {"agree": 14, "disagree": 0, "too_close_to_tell": 1}, "mean_difference": -0.045, "mean_absolute_difference_as_percent_of_the_mean_size": 0.4, "mean_absolute_difference_in_changes_between_members_as_percent_of_their_mean_size": 2.2}, "CCSD(T) against ωB97M-V": {"on_each_member's_sign": {"agree": 5, "disagree": 0}, "on_each_pair's_order": {"agree": 9, "disagree": 0, "too_close_to_tell": 1}, "mean_difference": 0.044, "mean_absolute_difference_as_percent_of_the_mean_size": 0.4, "mean_absolute_difference_in_changes_between_members_as_percent_of_their_mean_size": 2.0}}}, {"quantity": "the threshold at 0 K of dissociative attachment, with the electron on what remains, in eV", "methods_and_checks": ["A threshold is the least energy that an electron has to bring for the parts at rest, with no barrier or resonance calculated, and a negative one means that the step gives out energy. Single points in PySCF, in a triple-zeta basis with diffuse functions (quadruple zeta for CCSD(T)), on ωB97X-D3(BJ) structures, with a shared spin–orbit shift and, unless the value is vertical, zero-point energy. A member may never have been made. Each ion has the lowest form that any start reached. Other isomers weren't searched for, and may lie lower. Thresholds of attachment aren't checked against measurements."], "members": [{"member": "e⁻ + Co(MeCp)H → Co(MeCp)⁻ + H (X = MeCp, methylcyclopentadienyl)", "ωB97M-V": 2.38, "PBE0-D3(BJ)": 2.21, "r²SCAN-D4": 2.1, "B2GP-PLYP-D3(BJ)": 1.9, "CCSD(T)": 2.17}, {"member": "e⁻ + Co(EtCp)H → Co(EtCp)⁻ + H (X = EtCp, ethylcyclopentadienyl)", "ωB97M-V": 2.37, "PBE0-D3(BJ)": 2.2, "r²SCAN-D4": 2.07, "B2GP-PLYP-D3(BJ)": 1.88, "CCSD(T)": 2.15}, {"member": "e⁻ + CoH2 → CoH⁻ + H (X = H)", "note": "The methods disagree on the spin of CoH⁻: the doublet is lower in B2GP-PLYP-D3(BJ), by up to 0.23 eV. The relaxed CoH⁻ is taken as the quartet in every method.", "ωB97M-V": 1.85, "PBE0-D3(BJ)": 1.72, "r²SCAN-D4": 1.5, "B2GP-PLYP-D3(BJ)": 2.16, "CCSD(T)": 1.89}, {"member": "e⁻ + CoHF → CoF⁻ + H (X = F)", "ωB97M-V": 1.46, "PBE0-D3(BJ)": 1.41, "r²SCAN-D4": 1.32, "B2GP-PLYP-D3(BJ)": 1.5, "CCSD(T)": 1.47}, {"member": "e⁻ + CoHCl → CoCl⁻ + H (X = Cl)", "ωB97M-V": 1.24, "PBE0-D3(BJ)": 1.19, "r²SCAN-D4": 1.05, "B2GP-PLYP-D3(BJ)": 1.36, "CCSD(T)": 1.28}, {"member": "e⁻ + CoH(iPr-amd) → Co(iPr-amd)⁻ + H (X = iPr-amd, N,N'-diisopropylacetamidinato)", "note": "The methods disagree on the spin of Co(iPr-amd)⁻: the doublet is lower in B2GP-PLYP-D3(BJ), by up to 0.10 eV. The relaxed Co(iPr-amd)⁻ is taken as the quartet in every method.", "ωB97M-V": 2.69, "PBE0-D3(BJ)": 2.57, "r²SCAN-D4": 2.4, "B2GP-PLYP-D3(BJ)": 2.78}], "agreement": {"margin": 0.05, "all methods": {"on_each_member's_sign": {"agree": 6, "disagree": 0}, "on_each_pair's_order": {"agree": 12, "disagree": 2, "too_close_to_tell": 1}}, "PBE0-D3(BJ) against ωB97M-V": {"on_each_member's_sign": {"agree": 6, "disagree": 0}, "on_each_pair's_order": {"agree": 14, "disagree": 0, "too_close_to_tell": 1}, "mean_difference": -0.115, "mean_absolute_difference_as_percent_of_the_mean_size": 5.8, "mean_absolute_difference_in_changes_between_members_as_percent_of_their_mean_size": 9.2}, "r²SCAN-D4 against ωB97M-V": {"on_each_member's_sign": {"agree": 6, "disagree": 0}, "on_each_pair's_order": {"agree": 14, "disagree": 0, "too_close_to_tell": 1}, "mean_difference": -0.258, "mean_absolute_difference_as_percent_of_the_mean_size": 12.9, "mean_absolute_difference_in_changes_between_members_as_percent_of_their_mean_size": 13.2}, "B2GP-PLYP-D3(BJ) against ωB97M-V": {"on_each_member's_sign": {"agree": 6, "disagree": 0}, "on_each_pair's_order": {"agree": 12, "disagree": 2, "too_close_to_tell": 1}, "mean_difference": -0.0683, "mean_absolute_difference_as_percent_of_the_mean_size": 12.8, "mean_absolute_difference_in_changes_between_members_as_percent_of_their_mean_size": 55.6}, "CCSD(T) against ωB97M-V": {"on_each_member's_sign": {"agree": 5, "disagree": 0}, "on_each_pair's_order": {"agree": 9, "disagree": 0, "too_close_to_tell": 1}, "mean_difference": -0.068, "mean_absolute_difference_as_percent_of_the_mean_size": 5.6, "mean_absolute_difference_in_changes_between_members_as_percent_of_their_mean_size": 24.1}}}]}